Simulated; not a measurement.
{"formula": "Ba2WS5", "space_group": "I4mm", "property": "Seebeck coefficient against doping and temperature", "of": {"carriers": "electrons"}, "method": {"name": "Boltzmann equation at a constant relaxation time, on HSE06's bands with spin–orbit coupling, as our own script fitted them to its levels and r²SCAN's", "program": "The DFT code and BoltzTraP2 26.3.1", "known_error": "In our tests on 16 doped crystals with gaps under 1 eV in r²SCAN, it missed 66 measured coefficients by 20 μV/K in the median, and nine in ten by under 70."}, "notes": ["BoltzTraP2 interpolated the bands from 117 k-points that symmetry leaves distinct, and misses further points near the edges by about 1 meV.", "Each mass is that of one parabolic band with as many electrons and the same conductivity or Seebeck coefficient.", "The values without an axis are for grains of all orientations side by side.", "While one sign of carrier conducts, the coefficient depends on how the relaxation time changes with energy, and not on its length. The second set of values has scattering in proportion to the density of states, which in doped crystals missed measurements by more, nearly always falling short, and sometimes had the wrong sign.", "The highest power factor is sought among the dopings of 10¹⁷ to 10²¹ per cm³ that give the coefficient the carriers' own sign, and leave the Fermi level within 0.5 eV of the gap.", "Doping only moves the Fermi level in the static crystal's bands, which is crude at 10²¹ per cm³. Phonon drag and polarons are left out, and whether the crystal can be so doped or so heated isn't calculated."], "caution": "Some of these results are doubtful; see the notes after them.", "structure": {"cell": {"a": 7.129, "c": 8.515}, "sites": [["Ba", "4b", 0, 0.5, 0], ["W", "2a", 0, 0, 0.1951], ["S", "2a", 0, 0, 0.9451], ["S", "8c", 0.227, 0.227, 0.2582]], "relaxed_in": "r²SCAN+rVV10", "starting_structure": "a calculated one from the Alexandria database"}, "values": {"net_doping_per_cm3": [1e+18, 1e+19, 1e+20, 1e+21], "seebeck_coefficient_microvolt_per_K": {"300 K": [-500, -304, -129, -37], "600 K": [-594, -397, -208, -72], "900 K": [-641, -453, -260, -99]}, "seebeck_coefficient_with_scattering_by_density_of_states_microvolt_per_K": {"300 K": [-448, -254, -87, -4], "600 K": [-535, -338, -151, -17], "900 K": [-577, -388, -196, -37]}, "seebeck_coefficient_by_axis_microvolt_per_K": {"a": {"300 K": [-500, -304, -129, -38], "600 K": [-594, -397, -208, -74], "900 K": [-642, -455, -262, -102]}, "c": {"300 K": [-500, -304, -130, -29], "600 K": [-592, -394, -204, -51], "900 K": [-633, -442, -247, -69]}}, "conductivity_over_relaxation_time_1e18_per_ohm_m_s": {"300 K": [0.03, 0.3, 2.9, 22], "600 K": [0.028, 0.27, 2.7, 21], "900 K": [0.025, 0.25, 2.4, 19]}, "conductivity_over_relaxation_time_by_axis_1e18_per_ohm_m_s": {"a": {"300 K": [0.04, 0.4, 3.8, 29], "600 K": [0.037, 0.37, 3.6, 28], "900 K": [0.033, 0.33, 3.2, 26]}, "c": {"300 K": [0.01, 0.099, 0.96, 6.9], "600 K": [0.0091, 0.091, 0.88, 6.2], "900 K": [0.008, 0.079, 0.76, 5.3]}}, "undoped_seebeck_coefficient_microvolt_per_K": {"600 K": 45, "900 K": 8}, "undoped_seebeck_coefficient_with_scattering_by_density_of_states_microvolt_per_K": {"600 K": 86, "900 K": -9}, "undoped_seebeck_coefficient_by_axis_microvolt_per_K": {"a": {"600 K": 69, "900 K": 27}, "c": {"600 K": -191, "900 K": -182}}, "undoped_conductivity_over_relaxation_time_1e18_per_ohm_m_s": {"600 K": 4.1e-05, "900 K": 0.0037}, "undoped_conductivity_over_relaxation_time_by_axis_1e18_per_ohm_m_s": {"a": {"600 K": 5.6e-05, "900 K": 0.005}, "c": {"600 K": 1.1e-05, "900 K": 0.00097}}, "undoped_carriers_of_each_sign_per_cm3": {"600 K": 720000000000000.0, "900 K": 7.4e+16}, "fermi_level_above_the_conduction_band_bottom_eV": {"300 K": [-0.09, -0.02, 0.06, 0.28], "600 K": [-0.23, -0.11, 0.03, 0.27], "900 K": [-0.4, -0.22, -0.03, 0.24]}, "conductivity_mass_in_electron_masses": {"300 K": [0.94, 0.94, 0.98, 1.3], "600 K": [1.0, 1.0, 1.1, 1.4], "900 K": [1.1, 1.1, 1.2, 1.5]}, "seebeck_mass_in_electron_masses": {"300 K": [1.1, 1.1, 1.1, 1.2], "600 K": [1.1, 1.1, 1.1, 1.2], "900 K": [1.1, 1.1, 1.1, 1.2]}, "highest_power_factor_over_relaxation_time_1e10_W_per_m_K2_s": {"300 K": 4.8, "600 K": 13, "900 K": 21}, "doping_at_that_power_factor_per_cm3": {"300 K": 9e+19, "600 K": 3e+20, "900 K": 4e+20}, "seebeck_coefficient_at_that_power_factor_microvolt_per_K": {"300 K": -136, "600 K": -136, "900 K": -151}, "gap_of_these_bands_eV": 1.2}, "ground_state": {"method": "r²SCAN+rVV10", "program": "dft", "energy_above_hull_meV_per_atom": 57, "magnetic_order": "none"}, "notes_on_the_results": {"notes": ["The bands are r²SCAN's, corrected by a fit to HSE06's own levels at 53 k-points. Near the edges the fit misses a point that is left out of it by about 1 meV, on average.", "The bands have a gap of 1.20 eV, against a gap of 0.67 eV in r²SCAN with spin–orbit coupling.", "Within 0.3 eV of their bottom, the conduction bands have minima at the zone-boundary point k = (0, 0, 1) (one valley). Here k is in the reciprocal axes of the conventional cell. Valleys with a barrier of under 15 meV between them count as one.", "The undoped crystal's own electrons and holes change the coefficient by 10 μV/K or more up to 10¹⁸ per cm³ at 900 K, and the second set's often at heavier doping and lower temperature too. Those values hang on the gap, and on giving electrons and holes the same relaxation time.", "The undoped values hang on the gap, and the coefficient above all on the assumption that electrons and holes have the same relaxation time. At 900 K the two sets disagree even in its sign, so the bands alone don't settle it. At 600 and 900 K they hold only for a perfect crystal, since a real one's defects can outnumber so few carriers. At 600 K the coefficient can be tens of μV/K off, since the sums count no state over 18 kT from the Fermi level. At 300 K the gap is too wide for the sums to give them.", "The remaining notes are on the crystal's structure and ground state.", "At its size, the gap in r²SCAN+rVV10 is typically 20 to 40% too narrow, by our tests, and can be under half the real one."]}, "run_times": {"this_property": ["r²SCAN single point, 2 runs (8 atoms): 7 s (192 k-points) and 8 s (75 k-points) on 4 vCPUs (AMD EPYC).", "r²SCAN single point with band energies, 2 runs (8 atoms, 5×5×5 k-mesh): 9 s (bands at 59 k-points) and 11 s (bands at 6 k-points) on 4 vCPUs (AMD EPYC).", "r²SCAN+SOC single point with band energies, 4 runs (8 atoms, 5×5×5 k-mesh): from 9 s (bands at 6 k-points) to 34 s (bands at 91 k-points) on 16 vCPUs (Intel Xeon), summing to 79 s.", "Gaussian-process model of a hybrid's correction to the bands, 3 runs: 1 to 2 s each on 4 vCPUs (AMD EPYC), summing to 4 s.", "HSE06+SOC single point with band energies, 2 runs (8 atoms, 3×3×3 k-mesh, light settings): 2.8 min (bands at 20 k-points) and 6.5 min (bands at 27 k-points) on 16 vCPUs (Intel Xeon).", "BoltzTraP2, band interpolation and Boltzmann transport (8 atoms, 16 bands, 117 irreducible k-points): 6 s on 4 vCPUs (AMD EPYC).", "BoltzTraP2, band interpolation and search for valleys (8 atoms, 16 bands, 117 irreducible k-points): 2 s on 4 vCPUs (AMD EPYC).", "Together these used 2.9 vCPU-hours."]}}